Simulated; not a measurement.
{"material": "amorphous La₂Sr₂O₅ on 4H-SiC", "family": "amorphous insulators on GaN and silicon carbide", "design": {"channel": "4H-SiC", "host": "La", "guest": "Sr", "share": 0.5, "nitrogen": 0}, "what": "one cell of amorphous La₂Sr₂O₅", "formula": "La22Sr22O55", "method": "Quenched from the melt with the learned potential PET-MAD, which also gave the vibrations, and relaxed with its cell in r²SCAN (our DFT code). The gap with vibrations is from one snapshot, so its difference from the gap at rest is noisy. A gap is at Γ. It passes over one filled level for every 20 anions, and up to as many empty ones that are spread over fewer than ten atoms. The optical permittivity is from r²SCAN in VASP.", "check_against_measurements": {"summary": "Barriers for holes were compared with 18 photoemission values from three groups, mostly of simple oxides on GaN. A change of insulator within one group's values was 0.63 eV off, against 1.03 eV for predicting no change, but among the metal oxides alone it was hardly better than predicting no change. Barriers for electrons failed the same check (1.6 eV off, no better than no change), and oxynitrides, the interface's own dipole and the other properties are unchecked.", "properties": {"barrier for holes": {"bar": "missed, with an error in a change of 0.63 eV, where 0.5 was allowed and predicting no change gives 1.03", "least_change_taken_as_resolved": "0.65 eV"}}, "failed": {"barrier for electrons": "an error in a change of 1.63 eV, against a bar of 0.50 and 1.60 for predicting no change"}}, "known_limit": "Against 12 measured cases on GaN and SiC, ten of this method's conduction edges were within about 0.8 eV, as often high as low. MgO's was about 3 eV too low, and that of an oxide of Al and Ti 1.5 eV too high. So a change in the barrier for electrons between insulators was no better than predicting none.", "caveats": ["By our own rule, a cell is partly crystallised if its cations' strongest Bragg peak is over half a perfect crystal's. Glassy ones have 0.15 to 0.4 of it, and some lie between.", "The hybrid's gaps of these glasses can miss those of real films by about 2 eV either way. Silica's is 9.9 eV against a measured 8.9 (Afanas'ev and Stesmans, 2000), and MgO's barriers on GaN are 2.3 eV for holes and 0.1 for electrons, against a measured 1.2 and 2.8 (Supardan and colleagues, 2019)."], "quench_ps": 13.8, "partly_crystallised": false, "density_g_cm3": 5.009, "optical_permittivity_zz": 3.59, "gap_ev": {"r2scan": 3.099, "hse06": 4.051, "dielectric_dependent_pbe0": 5.019, "dielectric_dependent_pbe0_with_vibrations": 4.79}, "cations": {"La": {"anions_around": 5.545, "median_bond_angstrom": 2.417}, "Sr": {"anions_around": 5.318, "median_bond_angstrom": 2.524}}, "largest_force_left_ev_angstrom": 0.047, "structure_from_learned_potential": {"lattice_angstrom": [[12.626, 0.0, 0.0], [0.0, 12.626, 0.0], [0.0, 0.0, 12.626]], "sites_fractional": [["O", 0.7955, 0.7131, 0.0043], ["La", 0.1133, 0.5995, 0.9896], ["La", 0.4501, 0.7007, 0.2661], ["O", 0.7319, 0.8112, 0.2924], ["O", 0.6277, 0.5162, 0.9329], ["Sr", 0.0309, 0.091, 0.8463], ["O", 0.6218, 0.0454, 0.6174], ["La", 0.0156, 0.6741, 0.5129], ["Sr", 0.8218, 0.5459, 0.9136], ["O", 0.0168, 0.2926, 0.8159], ["La", 0.9365, 0.81, 0.9193], ["O", 0.4137, 0.1281, 0.6306], ["O", 0.7717, 0.4598, 0.7459], ["O", 0.5104, 0.7864, 0.105], ["O", 0.4239, 0.4653, 0.5227], ["La", 0.1175, 0.2308, 0.2758], ["O", 0.1326, 0.059, 0.2543], ["O", 0.8587, 0.7609, 0.5409], ["La", 0.7713, 0.1441, 0.5618], ["O", 0.6193, 0.3045, 0.2068], ["Sr", 0.7702, 0.2186, 0.2884], ["La", 0.5847, 0.4922, 0.7622], ["O", 0.2684, 0.9121, 0.0768], ["O", 0.1153, 0.1774, 0.0148], ["Sr", 0.4934, 0.6405, 0.5487], ["O", 0.1046, 0.0918, 0.6609], ["O", 0.9982, 0.4817, 0.5555], ["O", 0.295, 0.0074, 0.4862], ["Sr", 0.5757, 0.4092, 0.408], ["Sr", 0.0901, 0.9858, 0.0851], ["La", 0.7197, 0.6688, 0.4103], ["Sr", 0.5271, 0.1513, 0.7819], ["O", 0.1117, 0.6106, 0.372], ["O", 0.6631, 0.5427, 0.5572], ["O", 0.6825, 0.1962, 0.8933], ["O", 0.6547, 0.0663, 0.3701], ["O", 0.9124, 0.9872, 0.9706], ["La", 0.1874, 0.7638, 0.7402], ["O", 0.294, 0.6427, 0.1534], ["O", 0.4598, 0.2366, 0.4204], ["O", 0.2397, 0.6703, 0.8857], ["Sr", 0.4216, 0.002, 0.9953], ["La", 0.8331, 0.2836, 0.8089], ["O", 0.4847, 0.3371, 0.7494], ["Sr", 0.305, 0.9744, 0.2555], ["La", 0.0577, 0.2591, 0.6044], ["La", 0.2731, 0.0318, 0.6814], ["O", 0.8514, 0.0954, 0.7497], ["Sr", 0.9474, 0.9259, 0.6577], ["Sr", 0.5373, 0.8713, 0.7023], ["O", 0.8392, 0.3715, 0.9821], ["La", 0.1465, 0.7186, 0.235], ["O", 0.6227, 0.7861, 0.5456], ["O", 0.3425, 0.8541, 0.6727], ["Sr", 0.7426, 0.9123, 0.4574], ["Sr", 0.6532, 0.3449, 0.0211], ["O", 0.1773, 0.8513, 0.3396], ["O", 0.0617, 0.2024, 0.4367], ["O", 0.2035, 0.3935, 0.3297], ["O", 0.9971, 0.619, 0.8542], ["Sr", 0.5929, 0.9305, 0.2284], ["La", 0.3836, 0.3082, 0.5977], ["O", 0.4459, 0.8702, 0.3471], ["Sr", 0.6157, 0.7277, 0.952], ["O", 0.5652, 0.6794, 0.7592], ["La", 0.7488, 0.0131, 0.8758], ["O", 0.1696, 0.4203, 0.9643], ["La", 0.4613, 0.2289, 0.2308], ["La", 0.8188, 0.4397, 0.5599], ["Sr", 0.3455, 0.7569, 0.0127], ["La", 0.0042, 0.3353, 0.0407], ["La", 0.4918, 0.061, 0.4754], ["La", 0.2401, 0.5093, 0.4739], ["O", 0.0567, 0.5, 0.1381], ["O", 0.8726, 0.2818, 0.6276], ["O", 0.03, 0.7654, 0.095], ["Sr", 0.2549, 0.4548, 0.1598], ["La", 0.2611, 0.2591, 0.9447], ["O", 0.2111, 0.3659, 0.623], ["O", 0.1727, 0.6226, 0.6199], ["Sr", 0.7427, 0.7081, 0.6785], ["O", 0.3418, 0.2936, 0.1034], ["O", 0.9513, 0.2884, 0.2147], ["O", 0.3423, 0.6616, 0.417], ["O", 0.8884, 0.0261, 0.5034], ["La", 0.2852, 0.8239, 0.4847], ["Sr", 0.9959, 0.4634, 0.3161], ["O", 0.8728, 0.6014, 0.3442], ["O", 0.0733, 0.892, 0.8139], ["O", 0.3394, 0.113, 0.8576], ["Sr", 0.0836, 0.0075, 0.4416], ["O", 0.5688, 0.9464, 0.879], ["O", 0.8069, 0.8509, 0.7897], ["Sr", 0.0985, 0.4818, 0.737], ["Sr", 0.8565, 0.7195, 0.1814], ["O", 0.5671, 0.5917, 0.3425], ["O", 0.7419, 0.3104, 0.4486], ["O", 0.4627, 0.0648, 0.1707], ["O", 0.1057, 0.8376, 0.5697]]}, "structure_after_r2scan": {"lattice_angstrom": [[12.191, -0.584, 0.684], [-0.584, 12.779, -0.414], [0.684, -0.414, 12.555]], "sites_fractional": [["O", 0.8188, 0.6678, 0.9948], ["La", 0.1399, 0.6223, 0.9988], ["La", 0.4639, 0.6949, 0.2688], ["O", 0.7353, 0.8239, 0.3215], ["O", 0.6287, 0.5187, 0.9168], ["Sr", 0.0585, 0.1077, 0.8653], ["O", 0.6484, 0.0903, 0.5697], ["La", 0.0119, 0.6717, 0.5529], ["Sr", 0.8381, 0.5254, 0.8733], ["O", 0.0164, 0.2928, 0.8091], ["La", 0.932, 0.8026, 0.9264], ["O", 0.4205, 0.1359, 0.6127], ["O", 0.6786, 0.3584, 0.7415], ["O", 0.5529, 0.7669, 0.1209], ["O", 0.4088, 0.4575, 0.5164], ["La", 0.1008, 0.2223, 0.2435], ["O", 0.1509, 0.0577, 0.2417], ["O", 0.8667, 0.7781, 0.5458], ["La", 0.8161, 0.1655, 0.4655], ["O", 0.5925, 0.3459, 0.2059], ["Sr", 0.7369, 0.2374, 0.2298], ["La", 0.5432, 0.4906, 0.7678], ["O", 0.3152, 0.9323, 0.0703], ["O", 0.1259, 0.2147, 0.0245], ["Sr", 0.4801, 0.6369, 0.5494], ["O", 0.1153, 0.0873, 0.6738], ["O", 0.8801, 0.5675, 0.669], ["O", 0.2933, 0.0066, 0.4723], ["Sr", 0.584, 0.4231, 0.3982], ["Sr", 0.1342, 0.9509, 0.0686], ["La", 0.7435, 0.6838, 0.4163], ["Sr", 0.5518, 0.1877, 0.7352], ["O", 0.0753, 0.5597, 0.4033], ["O", 0.6447, 0.5326, 0.5824], ["O", 0.6427, 0.1593, 0.9047], ["O", 0.6962, 0.0847, 0.3387], ["O", 0.8068, 0.9076, 0.0509], ["La", 0.1861, 0.7575, 0.756], ["O", 0.2873, 0.6507, 0.1537], ["O", 0.4713, 0.246, 0.4143], ["O", 0.2749, 0.7026, 0.8884], ["Sr", 0.4491, 0.0623, 0.9918], ["La", 0.816, 0.2455, 0.813], ["O", 0.4102, 0.3418, 0.7561], ["Sr", 0.3235, 0.9679, 0.2563], ["La", 0.044, 0.2234, 0.6036], ["La", 0.2808, 0.023, 0.6824], ["O", 0.8747, 0.0767, 0.8218], ["Sr", 0.9489, 0.9364, 0.6749], ["Sr", 0.515, 0.8419, 0.7362], ["O", 0.8262, 0.3614, 0.9668], ["La", 0.1062, 0.6836, 0.2594], ["O", 0.6224, 0.7833, 0.5704], ["O", 0.3456, 0.8496, 0.6614], ["Sr", 0.737, 0.9248, 0.4952], ["Sr", 0.6159, 0.3573, 0.0096], ["O", 0.158, 0.829, 0.355], ["O", 0.0221, 0.2064, 0.4158], ["O", 0.2528, 0.3555, 0.285], ["O", 0.0385, 0.636, 0.8575], ["Sr", 0.6371, 0.9289, 0.2153], ["La", 0.3599, 0.299, 0.5789], ["O", 0.4553, 0.8687, 0.3435], ["Sr", 0.6433, 0.7099, 0.955], ["O", 0.546, 0.6719, 0.7813], ["La", 0.7275, 0.9857, 0.9189], ["O", 0.1896, 0.4397, 0.9383], ["La", 0.4241, 0.2567, 0.2331], ["La", 0.7845, 0.4239, 0.5901], ["Sr", 0.3974, 0.7822, 0.0121], ["La", 0.0071, 0.3501, 0.021], ["La", 0.5088, 0.0776, 0.4475], ["La", 0.2323, 0.4935, 0.4584], ["O", 0.0708, 0.497, 0.1419], ["O", 0.8665, 0.2708, 0.6225], ["O", 0.0471, 0.7685, 0.0992], ["Sr", 0.2688, 0.4599, 0.1302], ["La", 0.2952, 0.2809, 0.9121], ["O", 0.1823, 0.3604, 0.5917], ["O", 0.1712, 0.6083, 0.6242], ["Sr", 0.7361, 0.7008, 0.6832], ["O", 0.4043, 0.3117, 0.0478], ["O", 0.935, 0.2836, 0.1891], ["O", 0.3348, 0.6537, 0.4197], ["O", 0.91, 0.0343, 0.5281], ["La", 0.2876, 0.8238, 0.4804], ["Sr", 0.938, 0.4544, 0.3003], ["O", 0.897, 0.638, 0.3013], ["O", 0.0901, 0.9136, 0.8642], ["O", 0.3396, 0.1135, 0.8458], ["Sr", 0.0902, 0.9996, 0.4246], ["O", 0.5475, 0.91, 0.9144], ["O", 0.7991, 0.8367, 0.8143], ["Sr", 0.1298, 0.4684, 0.7553], ["Sr", 0.8462, 0.7505, 0.1676], ["O", 0.5778, 0.6065, 0.3628], ["O", 0.7724, 0.3506, 0.4065], ["O", 0.4791, 0.0927, 0.194], ["O", 0.1088, 0.831, 0.6092]]}, "run_times": ["r²SCAN and HSE06 on the channel's crystal in our DFT code (8 atoms): 8 s on 16 vCPUs (Intel Xeon).", "melt, quench and vibrations of the glass with PET-MAD, 6 runs (99 atoms): 923 to 1,396 s each on 4 vCPUs (AMD EPYC, Intel Xeon).", "r²SCAN relaxation of the glass in our DFT code, 6 runs (99 atoms): 155 to 805 s each on 16 vCPUs (AMD EPYC, Intel Xeon).", "levels of the glass in our DFT code, once with HSE06 and twice with dielectric-dependent PBE0, 6 runs (99 atoms): 366 to 593 s each on 16 vCPUs (AMD EPYC).", "melt and quench of the insulator on the channel with PET-MAD, 10 runs (270 atoms): 919 to 2,736 s each on 16 vCPUs (AMD EPYC, Intel Xeon).", "r²SCAN relaxation of the stack in our DFT code, 10 runs (366 atoms): 304 to 736 s each on 16 vCPUs (AMD EPYC, Intel Xeon)."]}